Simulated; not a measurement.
{"formula": "ScVO4", "space_group": "Cmcm", "property": "point defect", "of": {"defect": "interstitial Sc"}, "method": {"name": "HSE06 supercell at one k-point, with the atoms held where r²SCAN left them after a search in PBEsol, and corrected for its size", "program": "VASP 6.6.1, with our DFT code for the band gap and the permittivities, and pydefect 0.10.1 for the correction"}, "notes": ["Charges from +3 to −1 were calculated, in a supercell of 72 atoms whose images lie 9.5 Å apart. There, at one mean-value k-point, away from Γ, VASP relaxed 16 defect structures with PBEsol, and then, with r²SCAN, the best at each charge that the defect held. A relaxation stops, often at its first step in the second functional, once it is predicted to gain under 4 meV more in the first or 8 meV in the second, and that gain is counted. One that runs out of steps may have up to 50 meV left. The size correction (after Kumagai and Oba) uses a static permittivity of 12.6 to 14.8 by axis.", "VASP then ran HSE06 on five of the defect's structures and on the perfect cell, with the atoms held. Those are the states that were stable in r²SCAN or might become so, with any other spin that lay lowest in PBEsol but that neither of the two could hold, and the hybrid hasn't tested any other charge. The valence-band top is the perfect cell's highest level, moved by r²SCAN's step from its k-point to the true top, and the gap of 4.6 eV is HSE06's by our DFT code.", "Where Sc has a partly filled d or f shell, its levels are less sure, since its structures and spins come from semilocal functionals, and a hybrid too can misplace such a shell.", "Each charge's spin was chosen at a k-point that splits degenerate levels, and in PBEsol unless another came close there, so a higher one may be the true one. Only its likeliest places were calculated, so a lower one may have been missed. Only the nearest neighbours are listed, so longer bonds may be left out.", "In such a compound of V, HSE06's gap may be too wide as well as too narrow, and the levels' depths err with it.", "The remaining notes are on the crystal's structure and ground state.", "In our tests on thirteen oxides of pentavalent V, the gap in r²SCAN was from 13% narrower than the measured one to 30% wider, and more often wider."], "caution": "Some of these results are doubtful; see the notes after them.", "structure": {"cell": {"a": 5.682, "b": 8.43, "c": 6.518}, "sites": [["Sc", "4a", 0, 0, 0], ["V", "4c", 0, 0.3599, 0.25], ["O", "8f", 0, 0.2449, 0.0433], ["O", "8g", 0.24, 0.9752, 0.25]], "relaxed_in": "r²SCAN", "starting_structure": "a calculated one from the Open Quantum Materials Database"}, "values": {"host_band_gap_eV": 4.63, "stable_charges": null, "transition_levels": [{"charges": "+3/+2", "above_valence_band_eV": 2.73, "below_conduction_band_eV": 1.9}, {"charges": "+2/+1", "above_valence_band_eV": 3.05, "below_conduction_band_eV": 1.57}, {"charges": "+1/-1", "above_valence_band_eV": null, "below_conduction_band_eV": null}]}, "ground_state": {"method": "r²SCAN", "program": "our DFT code", "energy_above_hull_meV_per_atom": 13, "magnetic_order": "none"}, "notes_on_the_results": {"notes": ["The study in r²SCAN has these doubts. At a charge of −1, but for the move of the conduction-band bottom to HSE06's, electrons are bound hardly more deeply than in the perfect crystal, if at all, and may lie on the host. So that charge isn't counted. Whether a charge more negative than 0 is stable isn't known, since that turns on an energy that this method can't give. The hybrid ran only on its structures, so a level beside a charge of −1 isn't settled here either.", "As the Fermi level rises through the gap, the defect's charge seems to go from +3 to +2, then +1, then −1. (+3/+2) lies 2.73 eV above the valence-band top and 1.90 eV below the conduction-band bottom. (+2/+1) lies 3.05 eV above the valence-band top and 1.57 eV below the conduction-band bottom. (+1/−1) isn't settled, and came out 3.72 eV above the valence-band top and 0.91 eV below the conduction-band bottom. It takes more than one electron at once (negative U), and there the charge 0 lies 0.27 eV higher.", "Counting from the valence-band top, the study from r²SCAN's energies, in the same gap, has (+3/+2) at 2.99 eV; (+2/+1) at 3.41 eV; (+1/0) at 3.97 eV; (0/−1) at 4.06 eV. Not all of that study's levels are settled.", "At a charge of +3, it has 5 O at 2.01 to 2.33 Å. At a charge of +2, with one unpaired electron and 88% of the atoms' spin on one V, it has 5 O at 2.03 to 2.39 Å. At a charge of +1, with two unpaired electrons and 91% of the atoms' spin on two V, it has 7 O at 2.04 to 2.38 Å. At a charge of −1, with four unpaired electrons and 92% of the atoms' spin on four V, it has 7 O at 2.04 to 2.40 Å.", "At a charge of 0, HSE06 leaves a force of 2.7 eV/Å, net of any in the perfect cell, on an atom of a localised state that misses being stable by 0.27 eV, so that state might gain up to some tenths of an eV by relaxing.", "The remaining notes are on the crystal's structure and ground state.", "The crystal lies 13 meV per atom above another structure of this formula, a measured one (COD 4501809) in space group I4_1/amd."], "on_the_method": {"known_error": "This sort of defect wasn't checked systematically, but donors' levels deeper than 0.1 eV were 0.3 eV from measured ones on average, and anion vacancies' 0.5 eV."}}, "run_times": {"this_property": ["Our DFT code, r²SCAN single point (12 atoms, 60 k-points): 7 s on 4 vCPUs (AMD EPYC).", "Our DFT code, HSE06 single point with band energies (12 atoms, 45 k-points, bands at 5 k-points): 53 s on 16 vCPUs (AMD EPYC).", "Our DFT code, r²SCAN single point with band energies (12 atoms, 180 k-points, bands at 4 k-points): 8 s on 4 vCPUs (AMD EPYC).", "Our DFT code, r²SCAN DFPT Γ-point phonons, permittivity and Born charges with their ground state (12 atoms, 60 k-points, further k-points of its own for the field's response): 19 s on 16 vCPUs (AMD EPYC).", "pydefect, finite-size charge corrections, 22 runs: 2 to 3 s each on 4 vCPUs, summing to 56 s.", "Its runs, timed or not, include those on the perfect crystal, and the semilocal search for the defect's structures."]}}